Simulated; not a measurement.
{"formula": "W4Mn3", "space_group": "P6/mmm", "property": "electric field gradients and quadrupole couplings", "method": {"name": "r²SCAN", "program": "dft", "known_error": "In our tests on 74 crystals, none a known magnet or with a U, 83 quadrupole couplings lay typically 10% from the measured ones, but small ones can be far off, and in four salts with nearly degenerate d orbitals Fe's Mössbauer splittings were mostly 1.6 to 3 times too large."}, "notes": ["The gradients are for atoms at rest. Vzz is the tensor's principal value of largest size. A coupling is the size of eQVzz/h, for the isotope's tabulated quadrupole moment Q (Stone, IAEA, INDC(NDS)-0833, 2021). A site's number counts its element's sites in the structure's order.", "Spin–orbit coupling is left out, which can move the gradients at and beside W. In our tests it moved some heavy elements' by next to nothing, and Bi's in Bi₂Se₃ by over half.", "We haven't compared a gradient at W1 and W2 with measurement, so the known error doesn't cover it.", "The remaining notes are on the crystal's structure and ground state.", "r²SCAN can give a metal moments that are too large, or that the real one lacks, and can choose the wrong order."], "caution": "Some of these results are doubtful; see the notes after them.", "structure": {"cell": {"a": 4.841, "c": 4.913}, "sites": [["W", "2c", "1/3", "2/3", 0], ["W", "2e", 0, 0, 0.2477], ["Mn", "3g", 0.5, 0, 0.5]], "relaxed_in": "r²SCAN", "starting_structure": "a calculated one from the Alexandria database"}, "values": {"sites": {"W1": {"Vzz_1e21_V_per_m2": -10.1, "asymmetry": 0.66}, "W2": {"Vzz_1e21_V_per_m2": 13.8, "asymmetry": 0.15}, "Mn": {"Vzz_1e21_V_per_m2": -2.87, "asymmetry": 0.05, "Vzz_axis": "at right angles to c", "isotope": "55Mn", "quadrupole_coupling_size_MHz": 22.9, "highest_NQR_line_MHz": 6.86}}}, "ground_state": {"method": "r²SCAN", "program": "dft", "energy_above_hull_meV_per_atom": 141, "magnetic_order": "antiferromagnetic"}, "notes_on_the_results": {"notes": ["Among the atoms of Mn, Vzz lies along 3 different directions.", "By Löwdin's projections, Mn's d orbitals hold 5.75 electrons, and dxy + dx²−y² − (dxz + dyz)/2 − dz² is −0.09, with z along the axis of Vzz. These counts move charge from anions to cations, so they compare only between sites with like neighbours, and to about 0.03 electron. A positive imbalance makes Vzz more positive, but uneven p orbitals, which aren't counted, often outweigh it.", "At W1 and W2, a coarser mesh of k-points may change the gradient by up to a quarter, or by 0.04 × 10²¹ V/m² where it is small.", "The gradients are those of the magnetic state, whose order, uneven filling of the orbitals or slight distortion can give a site a gradient or an asymmetry that the structure's symmetry forbids. Where it makes a site's atoms differ, the largest is given. Vzz runs from −2.87 to −2.19 at Mn. An NQR line leaves out the hyperfine field of that order, which would split it.", "The remaining notes are on the crystal's structure and ground state.", "In its magnetic order, a distortion strains the crystal by up to 0.3% and shifts atoms by up to 0.07 Å, which is averaged out in the structure that is given."]}, "run_times": {"this_property": ["r²SCAN single point with electric field gradients, 2 runs (14 atoms, spin-polarised): 2.1 min (500 k-points) and 3.9 min (1,215 k-points) on 16 vCPUs (Intel Xeon).", "r²SCAN single point (14 atoms, 540 k-points, spin-polarised): 3.1 min on 16 vCPUs (Intel Xeon).", "Together these used 2.4 vCPU-hours."]}}